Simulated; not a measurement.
{"formula": "ZnF2", "space_group": "Pbcn", "property": "spin–orbit splittings at the band edges", "method": {"name": "r²SCAN with spin–orbit coupling", "program": "dft", "known_error": "In our tests on 11 semiconductors with no atom heavier than tellurium, r²SCAN's split-off energies were typically 5% under the measured ones (in Carrier and Wei, arXiv:cond-mat/0403409), while its gaps are usually too narrow, and its spin splittings have had only one test against measurement (Sakano et al., arXiv:1205.3005)."}, "notes": ["The bands, and so the gap, were made self-consistent with spin–orbit coupling, with no atom moved.", "The crystal has an inversion, which with time reversal keeps every level twofold, so no band's spins are split.", "Coordinates of k are in the reciprocal axes of the conventional cell.", "The remaining notes are on the crystal's structure and ground state.", "The gap of a halide in r²SCAN is typically 25 to 35% too narrow, by our tests."], "structure": {"cell": {"a": 4.675, "b": 5.659, "c": 5.138}, "sites": [["Zn", "4c", 0, 0.162, 0.25], ["F", "8d", 0.2315, 0.1121, 0.5804]], "relaxed_in": "r²SCAN", "starting_structure": "a calculated one from the Materials Project"}, "values": {"r²SCAN_gap_without_the_coupling_eV": 4.43, "r²SCAN_gap_with_the_coupling_eV": 4.42, "valence_top_at": "near k = (0.08, 0, 0)", "conduction_bottom_at": "Γ", "valence_spin_splitting_meV": 0, "valence_spin_splitting_coefficient_α_eV_Å": 0, "conduction_spin_splitting_meV": 0, "conduction_spin_splitting_coefficient_α_eV_Å": 0}, "measured": ["Measured on ZnF2 (P42/mnm): band gap 7.0 eV."], "ground_state": {"method": "r²SCAN", "program": "dft", "energy_above_hull_meV_per_atom": 0, "magnetic_order": "none"}, "notes_on_the_results": {"notes": ["Without the coupling, neither edge is a threefold level that lies clear of the other bands, so no split-off energy is given."]}, "run_times": {"this_property": ["r²SCAN+SOC single point with band energies (12 atoms, 72 k-points, with a search for the band edges over many further k-points): 9 s on 16 vCPUs (AMD EPYC)."]}}